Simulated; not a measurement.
{"material": "amorphous Al₄₇Hf₃₆W₁₇ oxide", "nominal_atomic_percent": {"Al": 16.01, "Hf": 12.27, "O": 65.93, "W": 5.79}, "how_its_cells_were_made": "The learned potential PET-MAD-S 1.6 cooled 6 melts of about 100 atoms (starting temperature 3900 to 4400 K) at 87 to 97 K/ps, with its pressure corrected to DFT's, to 45% of their starting temperature, and then to 300 K in a few ps. VASP, in r²SCAN+rVV10 without spin, then relaxed each glass's atoms and volume at 0 K. Springs kept the hot anions from pairing. So fast a quench leaves more disorder than a real glass has, and the composition may really crystallise or unmix.", "cells": 6, "density": {"method": "The volume that VASP's r²SCAN+rVV10 gave after the learned potential's quench.", "known_error": "It was 4% from the measured density (root mean square) in 45 oxide glasses and dense films.", "g_per_cm3": 6.36}, "thermal_conductivity": {"method": "Calculated by the harmonic theory of Allen and Feldman, in r²SCAN+rVV10 without spin, by our plane-wave PAW DFT code. That relaxed each cell's atoms again at its volume, to 0.003 eV/Å, and found its force constants by perturbation theory, at 500 eV and Γ. They were interpolated to 4×4×4 wavevectors, with the long-ranged forces of the Born charges. A mode's diffusivity sums its couplings to the others by the heat flux, and we gave that sum's delta function a Gaussian's standard deviation of 1.3 meV, which is four spacings of the lower half of the modes. The modes have Bose–Einstein statistics, and the structure is frozen at every temperature. Anharmonicity, the long free paths of sound waves, any electrons' heat and a film's interfaces are left out.", "known_error": "It usually reads low, and it failed its check on films. For about 55 bulk oxide glasses at room temperature, it gave a median 0.8 of the measured value, and 0.65 to 1.1 for eight in ten. About a quarter of those were measured as diffusivities, which we multiplied by our own heat capacities. For 19 oxide and nitride films the median was 0.8 too, but that range was 0.5 to 1.6, and it predicted the changes between one laboratory's films no better than assuming none. In–Zn and In–Ga–Zn oxides read 0.45 to 0.75, and no oxide of Hf or Zr could be checked. Other temperatures are nearly unchecked, and the cold values can be much lower still, as Si₃N₄'s was at 100 K.", "numerical_tests": "In tests on three to fourteen oxide cells each, other k-points, a higher cutoff or HSE06 moved the value at 300 K by under 2%. Twice the atoms moved Al₂O₃'s by 2%, and SiO₂'s by −1 ± 8%. VASP's force constants, with our own sum, agreed within 3% in two cells.", "cautions": ["Some of these results are doubtful; see the notes after them."], "at_300_k_w_per_m_k": 0.765, "its_standard_error_over_the_cells": 0.02, "by_cell_at_300_k_w_per_m_k": {"1": 0.774, "2": 0.844, "3": 0.801, "4": 0.769, "5": 0.69, "6": 0.713}, "thermal_diffusivity_at_300_k_mm2_per_s": 0.326, "by_temperature_w_per_m_k": {"100 K": 0.348, "150 K": 0.498, "200 K": 0.613, "250 K": 0.7, "300 K": 0.765, "400 K": 0.851, "500 K": 0.901, "600 K": 0.932}, "notes_on_the_results": {"cautions": ["In cell 1, some interpolated modes away from Γ are imaginary, and are left out."]}}, "minimum_thermal_conductivity": {"method": "Cahill and Pohl's formula, for comparison, with the speeds of sound from Voigt's averages of VASP's r²SCAN+rVV10 elastic constants. For those a learned potential proposed how the ions follow a strain.", "known_error": "For about 75 oxides and nitrides, the value at 300 K was a median 1.0 times the measured one, and 0.7 to 1.6 for eight in ten. Such cells' Young's moduli average about a fifth under the measured ones, so the speeds are probably a tenth low.", "longitudinal_and_transverse_speeds_km_per_s": [4.86, 2.68], "at_300_k_w_per_m_k": 0.95, "at_high_temperature_w_per_m_k": 1.1}, "thermodynamics": {"method": "Our harmonic sums over the same r²SCAN+rVV10 modes of our DFT code, at constant volume.", "known_error": "They weren't checked against measurements. They leave out anharmonicity, expansion, the glass transition and the configurational entropy.", "heat_capacity_j_per_g_k": {"100 K": 0.141, "150 K": 0.218, "200 K": 0.281, "250 K": 0.331, "300 K": 0.369, "400 K": 0.422, "500 K": 0.453, "600 K": 0.473}, "vibrational_entropy_at_300_k_j_per_k_and_mole_of_atoms": 17.6, "zero_point_energy_mev_per_atom": 79.1}, "vibrations": {"method": "Our sums over the same harmonic r²SCAN+rVV10 modes and Allen–Feldman diffusivities of our DFT code, with the cells pooled. A participation ratio is 1 where all atoms share a mode's energy equally.", "known_error": "They weren't checked against measurements. In four cells of various glasses, VASP's wavenumbers agreed within about 5 cm⁻¹ (root mean square). So small a cell describes the lowest band poorly, and overstates a localised mode's participation ratio.", "columns": ["per cent of the modes", "their mean diffusivity in mm²/s", "per cent of the conductivity at 300 K", "their mean participation ratio at Γ", "per cent of the infrared intensity at Γ, by the Born charges of every cell"], "by_wavenumber_per_cm": {"0 to 100": [8.2, 0.536, 19.0, 0.19, 0.7], "100 to 200": [14.8, 0.333, 20.6, 0.29, 3.3], "200 to 300": [14.6, 0.336, 19.0, 0.4, 8.9], "300 to 400": [14.1, 0.315, 15.5, 0.4, 11.9], "400 to 500": [12.5, 0.267, 10.1, 0.33, 14.9], "500 to 600": [10.5, 0.234, 6.3, 0.27, 17.3], "600 to 700": [7.4, 0.258, 4.0, 0.24, 13.6], "700 to 800": [7.2, 0.243, 2.9, 0.21, 14.1], "800 to 900": [6.2, 0.243, 2.0, 0.18, 9.6], "900 to 1000": [3.6, 0.17, 0.6, 0.09, 4.8], "1000 to 1100": [0.8, 0.063, 0.0, 0.04, 0.9], "1100 to 1200": [0.1, 0.01, 0.0, 0.04, 0.0]}}, "dielectric_response": {"method": "Perturbation theory in r²SCAN+rVV10 by our DFT code, on a shifted 2×2×2 mesh, with the ions' part from the harmonic modes at Γ. One soft mode can dominate that part in a cell, so these are medians over every cell.", "known_error": "These weren't themselves checked against measurements. In 356 oxide cells both constants were a median 2% above those of a method in VASP, whose static constant erred by about 25% against measured oxides. That one was 1.6 to 1.8 times too high for five of nine films with much La or Zr, and only 0.4 to 0.6 of the four highest measured constants, those of Nb₂O₅, SrTa₂O₆, LaLuO₃ and a bismuth borate.", "electronic_dielectric_constant": 3.65, "static_dielectric_constant": 13.8, "mean_born_charges_e": {"Al": 3.01, "Hf": 4.88, "O": -2.13, "W": 5.59}}, "run_times": ["r²SCAN+rVV10 relaxation, perturbation theory with a field and Allen–Feldman sums in our DFT code, 6 runs (99 to 100 atoms): 498 to 723 s each on 16 vCPUs (AMD EPYC)."]}